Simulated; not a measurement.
{"material": "P4₂/mnm TaO₂(110) on P6₃/mmc NbSe₂(0001)", "family": "joints between two conductors", "design": {"substrate": "NbSe2", "film": "TaO2", "fit": 1}, "method": "One abrupt interface between two stoichiometric slabs in vacuum, at 0 K, with the film strained to the substrate. Indices are on the axes of each space group's standard setting. Each crystal was relaxed beforehand in r²SCAN+rVV10 in VASP. The learned potential PET-MAD ranked its faces and endings, and with D3 chose the arrangement, and but for magnetic metals and some other magnets set the film's thinning and inner displacements and each slab's far face, which DFT holds as they are. r²SCAN+rVV10 in our DFT code (PAW, 480 eV, dipole correction) relaxed up to 6 Å on each side of the interface, and the same atoms of each slab alone, for up to three pairs of endings. The values are those of the pair with the highest work of separation less the cost of its two cuts, which is the potential's less what the bare slabs gain in DFT.", "check_against_measurements": {"summary": "The works were compared with published values for 30 pairs. The 6 pairs of solid elements, whose values rest on estimated surface energies, were 0.27 J/m² off (root mean square), but the 24 of a metal on a carbide, nitride or boride, mostly measured as liquid drops and then raised by 28% (the median by which the solid metals' calculated surface energies exceed their liquids' measured surface tensions), were 1.3 J/m² too high on average, and their differences hardly beat predicting none (1.15 against 1.26 J/m²). The work functions of 41 faces, nearly all of elements, were 0.31 eV off, and 0.11 eV too low on average. Works between other compounds, and the distance, are unchecked. About a fifth of the library was added after this comparison: most of its magnets, ordered alloys and semimetals, every crystal of over 24 atoms, and those with Pr, Nd or a noble gas.", "properties": {"work of separation": {"bar": "missed, with an error in a change of 1.18 J/m², against a bar of 0.45 and 1.44 for predicting no change", "least_change_taken_as_resolved": "1.45 J/m²"}, "contact potential": {"bar": "missed, with an error in a change of 0.41 eV, against a bar of 0.30 and 0.82 for predicting no change", "least_change_taken_as_resolved": "0.45 eV"}}}, "warnings": ["Nothing tests how far the two crystals would react in time, or whether this interface could be grown. Other faces, endings or oxygen contents can give very different values."], "substrate": {"formula": "NbSe2", "space_group": "P6_3/mmc", "lattice_lengths_A": [3.467, 3.467, 12.687], "face": "(0001)", "cells_in_the_ending": 1, "outer_planes_before_relaxing": "Se, Nb at 1.7 Å", "on_the_relaxed_bare_face": "each element's outermost atom lies at a depth of 0.0 Å for Se and 1.7 Å for Nb", "bare_work_function_eV": 5.79}, "film": {"formula": "TaO2", "space_group": "P4_2/mnm", "lattice_lengths_A": [4.948, 4.948, 2.853], "face": "(110)", "cells_in_the_ending": 1, "outer_planes_before_relaxing": "O, Ta₂O₂ at 1.5 Å", "on_the_relaxed_bare_face": "each element's outermost atom lies at a depth of 0.0 Å for O and 1.2 Å for Ta", "note": "The lattice lengths are the unstrained crystal's, and the bare levels the strained film's.", "bare_work_function_eV": 4.15}, "fit": "7 cells of TaO₂(110) on 13 of NbSe₂(0001), with [1-1-2] along [5-4-10], in 135.3 Å² and 246 atoms; the film is strained by +1.8% and −4.9% in the plane and +1.2% along its normal", "values": {"work_of_separation_J_per_m2": 0.4, "shortest_distance_across_A": 2.75, "contact_potential_eV": -1.64}, "standard_errors": {}, "definitions": {"work_of_separation_J_per_m2": "The energy to part the interface into two relaxed slabs, with the film still strained.", "shortest_distance_across_A": "The shortest distance between an atom of the substrate and one of the film.", "contact_potential_eV": "The film's work function less the substrate's, on the bare faces that join."}, "search": ["the learned potential PET-MAD, with D3's dispersion, relaxed 32 placings, and has a work of separation of 0.44 J/m² for this one", "NbSe₂ ends, before relaxing and in one cell of its face, in Se, Nb at 1.7 Å", "TaO₂ ends, before relaxing and in one cell of its face, in O, Ta₂O₂ at 1.5 Å"], "other_endings": [], "bonding": "shortest distance across 2.75 Å (O–Se, the film's atom first); contacts within 1.17 times their covalent radii and 0.7 Å of both atoms' shortest: none", "structure": {"cell_A": [[-1.733, 9.006, 0.0], [-13.866, -6.004, 0.0], [0.0, 0.0, 38.4]], "symbols": "Se Nb Se Se Nb Se Se Nb Se Se Nb Se Se Nb Se Se Nb Se Se Nb Se Se Nb Se Se Nb Se Se Nb Se Se Nb Se Se Nb Se Se Nb Se Se Nb Se Se Nb Se Se Nb Se Se Nb Se Se Nb Se Se Nb Se Se Nb Se Se Nb Se Se Nb Se Se Nb Se Se Nb Se Se Nb Se Se Nb Se O Ta Ta O O O O Ta Ta O O O O Ta Ta O O O O Ta Ta O O O O Ta Ta O O O O Ta Ta O O O O Ta Ta O O O O Ta Ta O O O O Ta Ta O O O O Ta Ta O O O O Ta Ta O O O O Ta Ta O O O O Ta Ta O O O O Ta Ta O O O O Ta Ta O O O O Ta Ta O O O O Ta Ta O O O O Ta Ta O O O O Ta Ta O O O O Ta Ta O O O O Ta Ta O O O O Ta Ta O O O O Ta Ta O O O O Ta Ta O O O O Ta Ta O O O O Ta Ta O O O O Ta Ta O O O O Ta Ta O O O", "substrate_atoms": 78, "positions_from_the_learned_potential_A": [[-12.14, -1.0, 6.68], [-12.14, -3.0, 8.35], [-12.14, -1.0, 10.0], [-10.45, -1.99, 13.09], [-12.11, -3.05, 14.76], [-10.38, -2.05, 16.61], [-13.88, 2.0, 6.68], [-13.87, 0.0, 8.35], [-13.87, 2.01, 10.0], [-12.04, 1.01, 12.94], [-13.91, 0.05, 14.43], [-12.23, 0.99, 16.11], [-8.68, -1.0, 6.68], [-8.67, -3.0, 8.35], [-8.67, -1.0, 10.0], [-7.01, -2.0, 12.93], [-8.72, -2.97, 14.67], [-6.92, -1.96, 16.19], [-10.41, 2.0, 6.68], [-10.41, 0.0, 8.35], [-10.41, 2.01, 10.0], [-8.74, 1.0, 13.01], [-10.36, -0.03, 14.77], [-8.59, 0.98, 16.46], [-10.41, -4.0, 6.68], [-12.14, 3.0, 8.35], [-10.41, -4.0, 10.0], [-10.41, 4.02, 12.99], [-12.21, 3.03, 14.6], [-10.47, 3.98, 16.17], [-6.94, 2.0, 6.68], [-6.94, 0.0, 8.35], [-6.94, 2.01, 10.0], [-5.24, 1.0, 12.86], [-6.97, 0.02, 14.57], [-5.17, 1.01, 16.1], [-8.68, 5.0, 6.68], [-8.67, 3.0, 8.35], [-8.67, 5.01, 10.0], [-7.0, 3.97, 12.92], [-8.66, 2.98, 14.66], [-6.9, 4.02, 16.23], [-3.48, 2.0, 6.68], [-3.47, 0.0, 8.35], [-3.47, 2.01, 10.0], [-1.68, 0.99, 12.88], [-3.46, -0.0, 14.46], [-1.76, 0.99, 16.16], [-5.21, 5.0, 6.68], [-5.21, 3.0, 8.35], [-5.21, 5.01, 10.0], [-3.47, 4.0, 12.88], [-5.21, 3.01, 14.53], [-3.49, 4.04, 16.26], [-5.21, -1.0, 6.68], [-6.94, 6.01, 8.35], [-5.21, -1.0, 10.0], [-5.22, 6.97, 12.85], [-6.96, 5.99, 14.53], [-5.18, 6.98, 16.1], [-13.88, -4.0, 6.68], [-0.01, 0.0, 8.35], [-13.87, -4.0, 10.0], [-12.15, -4.95, 13.0], [-13.84, -5.99, 14.64], [-12.2, -5.03, 16.55], [-1.74, 5.0, 6.68], [-1.74, 3.0, 8.35], [-1.74, 5.01, 10.0], [-13.8, -2.06, 12.92], [-1.76, 3.0, 14.53], [-13.91, -1.92, 16.06], [-3.48, 8.01, 6.68], [-3.47, 6.01, 8.35], [-3.47, 8.01, 10.0], [-1.76, 7.08, 12.87], [-3.44, 5.99, 14.52], [-1.73, 6.99, 16.24], [-6.9, 1.54, 31.72], [-9.49, 3.89, 30.07], [-7.75, 0.46, 30.41], [-9.27, 1.89, 30.53], [-11.44, 3.75, 30.56], [-6.88, 1.54, 28.9], [-9.51, 3.91, 28.23], [-6.9, 1.55, 26.74], [-10.37, 2.84, 26.65], [-11.8, 4.22, 26.8], [-8.94, 1.46, 26.81], [-9.5, 3.91, 25.17], [-6.9, 1.55, 24.71], [-9.46, 3.96, 23.16], [-7.77, 0.49, 23.16], [-9.24, 1.9, 23.08], [-11.51, 3.8, 23.2], [-6.77, 1.49, 21.59], [-9.71, 4.07, 21.17], [-7.11, 1.64, 19.73], [-10.53, 3.02, 19.67], [-11.97, 4.39, 19.36], [-9.05, 1.57, 19.88], [-9.33, 3.86, 18.53], [-5.17, 3.69, 31.72], [-7.75, 6.04, 30.07], [-6.02, 2.6, 30.41], [-7.54, 4.03, 30.53], [-7.97, -3.11, 30.56], [-5.15, 3.68, 28.9], [-7.77, 6.06, 28.23], [-5.17, 3.7, 26.74], [-8.64, 4.98, 26.65], [-8.33, -2.64, 26.8], [-7.21, 3.6, 26.81], [-7.77, 6.05, 25.17], [-5.17, 3.69, 24.71], [-7.77, 6.05, 23.16], [-6.04, 2.55, 23.2], [-7.44, 3.99, 23.12], [-8.08, -3.04, 23.22], [-5.14, 3.65, 21.7], [-7.82, 6.25, 21.17], [-5.26, 3.91, 19.81], [-8.58, 5.11, 19.74], [-8.32, -2.59, 19.48], [-7.26, 3.67, 20.08], [-7.57, 5.99, 18.48], [-8.63, -0.6, 31.72], [-11.22, 1.75, 30.07], [-9.48, -1.69, 30.41], [-11.0, -0.26, 30.53], [-13.17, 1.61, 30.56], [-8.62, -0.61, 28.9], [-11.24, 1.77, 28.23], [-8.64, -0.59, 26.74], [-12.1, 0.69, 26.65], [-13.53, 2.07, 26.8], [-10.68, -0.69, 26.81], [-11.23, 1.76, 25.17], [-8.63, -0.6, 24.71], [-11.29, 1.72, 23.16], [-9.5, -1.69, 23.16], [-10.9, -0.29, 23.09], [-13.33, 1.64, 23.15], [-8.58, -0.65, 21.61], [-11.39, 1.9, 21.14], [-8.68, -0.5, 19.68], [-12.13, 0.66, 19.7], [-13.55, 2.05, 19.48], [-10.7, -0.64, 19.86], [-11.18, 1.74, 18.47], [-10.37, -2.74, 31.72], [-12.95, -0.39, 30.07], [-11.22, -3.83, 30.41], [-12.74, -2.4, 30.53], [-14.9, -0.54, 30.56], [-10.35, -2.75, 28.9], [-12.97, -0.37, 28.23], [-10.37, -2.74, 26.74], [-13.84, -1.45, 26.65], [-1.4, 5.93, 26.8], [-12.41, -2.83, 26.81], [-12.97, -0.38, 25.17], [-10.37, -2.74, 24.71], [-12.93, -0.36, 23.15], [-11.22, -3.83, 23.1], [-12.68, -2.44, 23.12], [-1.12, 5.48, 23.15], [-10.31, -2.76, 21.52], [-13.08, -0.44, 21.11], [-10.3, -2.57, 19.56], [-13.87, -1.63, 19.59], [-1.4, 5.83, 19.45], [-12.31, -2.94, 19.48], [-12.89, -0.51, 18.45], [-12.1, -4.89, 31.72], [-0.82, 3.47, 30.07], [-14.68, 3.03, 30.41], [-0.6, 1.46, 30.53], [-2.77, 3.32, 30.56], [-12.08, -4.9, 28.9], [-0.84, 3.49, 28.23], [-12.1, -4.88, 26.74], [-1.7, 2.41, 26.65], [-3.13, 3.79, 26.8], [-0.28, 1.03, 26.81], [-0.83, 3.48, 25.17], [-12.1, -4.89, 24.71], [-0.86, 3.42, 23.14], [-14.65, 3.11, 23.16], [-0.52, 1.4, 23.17], [-2.89, 3.38, 23.13], [-12.11, -4.92, 21.47], [-0.84, 3.39, 21.12], [-12.26, -4.99, 19.51], [-1.97, 2.24, 19.68], [-3.23, 3.73, 19.86], [-0.4, 0.91, 19.5], [-0.94, 3.27, 18.45], [-1.7, 7.98, 31.72], [-2.55, 1.32, 30.07], [-2.55, 6.89, 30.41], [-2.34, -0.68, 30.53], [-4.5, 1.18, 30.56], [-1.68, 7.97, 28.9], [-2.57, 1.34, 28.23], [-1.7, 7.98, 26.74], [-3.44, 0.26, 26.65], [-4.86, 1.65, 26.8], [-3.74, 7.89, 26.81], [-2.57, 1.34, 25.17], [-1.7, 7.98, 24.71], [-2.54, 1.34, 23.18], [-2.57, 6.86, 23.19], [-2.27, -0.75, 23.2], [-4.58, 1.22, 23.22], [-1.71, 7.99, 21.61], [-2.56, 1.13, 21.21], [-1.64, 7.89, 19.73], [-3.0, -0.17, 19.61], [-5.58, 2.32, 18.8], [-3.45, 7.62, 18.88], [-3.26, 1.47, 18.59], [-3.43, 5.83, 31.72], [-4.29, -0.82, 30.07], [-4.28, 4.74, 30.41], [-5.8, 6.18, 30.53], [-6.24, -0.97, 30.56], [-3.42, 5.83, 28.9], [-4.31, -0.8, 28.23], [-3.44, 5.84, 26.74], [-5.17, -1.88, 26.65], [-6.6, -0.5, 26.8], [-5.48, 5.75, 26.81], [-4.3, -0.81, 25.17], [-3.43, 5.84, 24.71], [-4.3, -0.82, 23.17], [-4.27, 4.82, 23.18], [-5.73, 6.16, 23.13], [-6.31, -0.87, 23.21], [-3.41, 5.87, 21.57], [-4.24, -0.71, 21.16], [-3.41, 5.72, 19.67], [-5.14, -1.6, 19.59], [-6.64, -0.33, 19.54], [-5.44, 5.91, 19.74], [-4.37, -0.61, 18.24]], "relaxed_positions_A": [[-12.14, -1.0, 6.68], [-12.14, -3.0, 8.35], [-12.14, -1.0, 10.0], [-10.44, -1.96, 13.09], [-12.14, -3.11, 14.68], [-10.44, -2.01, 16.43], [-13.88, 2.0, 6.68], [-13.87, 0.0, 8.35], [-13.87, 2.01, 10.0], [-12.09, 1.01, 12.99], [-13.91, 0.06, 14.54], [-12.2, 1.01, 16.22], [-8.68, -1.0, 6.68], [-8.67, -3.0, 8.35], [-8.67, -1.0, 10.0], [-6.96, -1.98, 13.04], [-8.74, -3.01, 14.67], [-6.98, -1.96, 16.29], [-10.41, 2.0, 6.68], [-10.41, 0.0, 8.35], [-10.41, 2.01, 10.0], [-8.69, 1.02, 13.01], [-10.35, 0.06, 14.73], [-8.65, 0.99, 16.48], [-10.41, -4.0, 6.68], [-12.14, 3.0, 8.35], [-10.41, -4.0, 10.0], [-10.38, 4.0, 13.02], [-12.2, 3.04, 14.62], [-10.45, 4.0, 16.27], [-6.94, 2.0, 6.68], [-6.94, 0.0, 8.35], [-6.94, 2.01, 10.0], [-5.24, 1.01, 12.95], [-6.97, 0.06, 14.66], [-5.21, 1.0, 16.32], [-8.68, 5.0, 6.68], [-8.67, 3.0, 8.35], [-8.67, 5.01, 10.0], [-6.96, 4.0, 13.04], [-8.67, 2.95, 14.72], [-6.92, 4.01, 16.36], [-3.48, 2.0, 6.68], [-3.47, 0.0, 8.35], [-3.47, 2.01, 10.0], [-1.72, 0.98, 12.97], [-3.52, 0.1, 14.62], [-1.7, 0.98, 16.26], [-5.21, 5.0, 6.68], [-5.21, 3.0, 8.35], [-5.21, 5.01, 10.0], [-3.5, 4.01, 12.99], [-5.21, 2.96, 14.66], [-3.48, 4.03, 16.35], [-5.21, -1.0, 6.68], [-6.94, 6.01, 8.35], [-5.21, -1.0, 10.0], [-5.23, 7.02, 13.01], [-6.95, 5.99, 14.66], [-5.19, 7.02, 16.26], [-13.88, -4.0, 6.68], [-0.01, 0.0, 8.35], [-13.87, -4.0, 10.0], [-12.13, -4.98, 12.93], [-13.8, -5.96, 14.63], [-12.15, -5.01, 16.45], [-1.74, 5.0, 6.68], [-1.74, 3.0, 8.35], [-1.74, 5.01, 10.0], [-13.86, -2.02, 12.99], [-1.79, 2.96, 14.61], [-13.89, -1.95, 16.17], [-3.48, 8.01, 6.68], [-3.47, 6.01, 8.35], [-3.47, 8.01, 10.0], [-1.78, 7.05, 12.95], [-3.46, 5.99, 14.62], [-1.74, 7.02, 16.3], [-6.9, 1.55, 32.1], [-9.48, 3.9, 30.45], [-7.75, 0.46, 30.8], [-9.27, 1.89, 30.91], [-11.43, 3.76, 30.94], [-6.88, 1.54, 29.28], [-9.5, 3.92, 28.61], [-6.9, 1.55, 27.12], [-10.37, 2.84, 27.03], [-11.79, 4.22, 27.18], [-8.94, 1.46, 27.19], [-9.5, 3.91, 25.56], [-6.9, 1.55, 25.09], [-9.45, 3.98, 23.52], [-7.79, 0.49, 23.55], [-9.25, 1.89, 23.46], [-11.5, 3.81, 23.56], [-6.82, 1.51, 21.99], [-9.62, 4.03, 21.51], [-7.07, 1.55, 20.11], [-10.47, 2.98, 20.01], [-11.92, 4.38, 19.78], [-9.03, 1.55, 20.16], [-9.41, 3.92, 18.81], [-5.16, 3.69, 32.1], [-7.75, 6.04, 30.45], [-6.01, 2.6, 30.8], [-7.53, 4.04, 30.91], [-7.97, -3.11, 30.94], [-5.15, 3.69, 29.28], [-7.77, 6.06, 28.61], [-5.17, 3.7, 27.12], [-8.63, 4.99, 27.03], [-8.33, -2.64, 27.18], [-7.21, 3.61, 27.19], [-7.76, 6.06, 25.56], [-5.16, 3.7, 25.09], [-7.78, 6.04, 23.51], [-6.05, 2.56, 23.6], [-7.43, 4.0, 23.51], [-8.08, -3.02, 23.57], [-5.19, 3.66, 22.07], [-7.75, 6.14, 21.51], [-5.22, 3.81, 20.18], [-8.52, 5.1, 20.0], [-8.29, -2.63, 19.93], [-7.24, 3.6, 20.21], [-7.58, 6.06, 18.75], [-8.63, -0.6, 32.1], [-11.22, 1.75, 30.45], [-9.48, -1.68, 30.8], [-11.0, -0.25, 30.91], [-13.17, 1.61, 30.94], [-8.62, -0.6, 29.28], [-11.24, 1.77, 28.61], [-8.63, -0.59, 27.12], [-12.1, 0.7, 27.03], [-13.53, 2.08, 27.18], [-10.67, -0.68, 27.19], [-11.23, 1.77, 25.56], [-8.63, -0.59, 25.09], [-11.31, 1.71, 23.52], [-9.49, -1.65, 23.57], [-10.91, -0.29, 23.47], [-13.36, 1.63, 23.52], [-8.62, -0.62, 22.01], [-11.43, 1.88, 21.46], [-8.67, -0.56, 20.07], [-12.14, 0.67, 19.94], [-13.57, 2.12, 19.66], [-10.71, -0.6, 20.1], [-11.19, 1.78, 18.76], [-10.36, -2.74, 32.1], [-12.95, -0.39, 30.45], [-11.21, -3.83, 30.8], [-12.73, -2.4, 30.91], [-14.9, -0.53, 30.94], [-10.35, -2.75, 29.28], [-12.97, -0.37, 28.61], [-10.37, -2.73, 27.12], [-13.83, -1.45, 27.03], [-1.39, 5.94, 27.18], [-12.41, -2.83, 27.19], [-12.96, -0.38, 25.56], [-10.36, -2.74, 25.09], [-12.94, -0.35, 23.51], [-11.22, -3.82, 23.53], [-12.69, -2.45, 23.51], [-1.14, 5.46, 23.49], [-10.33, -2.71, 21.96], [-13.06, -0.38, 21.44], [-10.27, -2.57, 20.03], [-13.86, -1.62, 19.95], [-1.4, 5.88, 19.87], [-12.29, -2.89, 19.83], [-12.96, -0.48, 18.73], [-12.1, -4.88, 32.1], [-0.82, 3.47, 30.45], [-14.68, 3.03, 30.8], [-0.6, 1.46, 30.91], [-2.77, 3.33, 30.94], [-12.08, -4.89, 29.28], [-0.84, 3.49, 28.61], [-12.1, -4.88, 27.12], [-1.7, 2.41, 27.03], [-3.13, 3.79, 27.18], [-0.27, 1.03, 27.19], [-0.83, 3.48, 25.56], [-12.1, -4.88, 25.09], [-0.87, 3.4, 23.5], [-14.63, 3.12, 23.59], [-0.52, 1.38, 23.53], [-2.89, 3.4, 23.46], [-12.09, -4.89, 21.92], [-0.77, 3.35, 21.46], [-12.18, -4.94, 20.03], [-1.9, 2.21, 19.95], [-3.19, 3.67, 20.26], [-0.28, 0.9, 19.71], [-0.93, 3.36, 18.74], [-1.7, 7.98, 32.1], [-2.55, 1.32, 30.45], [-2.55, 6.89, 30.8], [-2.33, -0.68, 30.91], [-4.5, 1.18, 30.94], [-1.68, 7.97, 29.28], [-2.57, 1.34, 28.61], [-1.7, 7.99, 27.12], [-3.43, 0.27, 27.03], [-4.86, 1.65, 27.18], [-3.74, 7.9, 27.19], [-2.56, 1.34, 25.56], [-1.7, 7.98, 25.09], [-2.55, 1.33, 23.54], [-2.57, 6.85, 23.59], [-2.24, -0.75, 23.58], [-4.6, 1.25, 23.54], [-1.71, 7.98, 22.03], [-2.51, 1.15, 21.51], [-1.59, 7.93, 20.18], [-2.96, -0.17, 19.95], [-5.43, 2.11, 19.28], [-3.39, 7.55, 19.32], [-3.04, 1.42, 18.75], [-3.43, 5.84, 32.1], [-4.28, -0.82, 30.45], [-4.28, 4.75, 30.8], [-5.8, 6.18, 30.91], [-6.23, -0.96, 30.94], [-3.42, 5.83, 29.28], [-4.3, -0.8, 28.61], [-3.43, 5.84, 27.12], [-5.17, -1.88, 27.03], [-6.59, -0.49, 27.18], [-5.47, 5.75, 27.19], [-4.3, -0.8, 25.56], [-3.43, 5.84, 25.09], [-4.27, -0.78, 23.54], [-4.29, 4.82, 23.57], [-5.72, 6.18, 23.53], [-6.3, -0.86, 23.53], [-3.45, 5.93, 21.96], [-4.14, -0.77, 21.51], [-3.4, 5.66, 20.1], [-5.07, -1.64, 19.96], [-6.61, -0.41, 20.05], [-5.42, 5.81, 20.03], [-4.38, -0.56, 18.63]], "largest_force_eV_per_A": 0.058}, "notes_on_the_results": {"warnings": ["Alone, the slab of TaO₂ has rearranged, moving an atom of O by 1.4 Å, much as in the joined cell. Its bare levels are that slab's, and the work is measured against it."]}, "run_times": ["structure search with the learned potential PET-MAD and D3 (246 atoms): 482 s on 16 vCPUs (Intel Xeon).", "r²SCAN+rVV10 relaxation of a slab in our DFT code, 3 runs (78 to 246 atoms): 125 to 3,045 s each on 16 vCPUs (Intel Xeon).", "r²SCAN+rVV10 single point of a slab in our DFT code, 3 runs (78 to 246 atoms): 63 to 512 s each on 16 vCPUs (Intel Xeon)."]}